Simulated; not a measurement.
{"formula": "Cd4TeSe3", "space_group": "P-43m", "property": "core-level shift in X-ray photoemission", "of": {"line": "Se 3d", "reference": "2H-NbSe₂, in space group 194"}, "method": {"name": "r²SCAN without spin–orbit coupling, with a core electron taken out of one atom in a supercell of 32 atoms, and the valence electrons relaxed (ΔSCF). Our own script subtracts the reference crystal's result", "program": "VASP 6.6.1, with our DFT code and pydefect 0.10.1 for a charged supercell's images", "known_error": "In our tests on 31 lines of mostly covalent crystals with a gap and no oxygen or halogen, it missed the measured shifts by 0.3 eV on average, usually too high, and by about 0.9 in diamond, AlN and ZnS, while in ionic oxides most shifts were about 1 eV too high."}, "notes": ["The hole leaves the supercell charged. The screening part includes a correction of +0.31 eV for its periodic images, with the electrons' permittivity of 6.9 that our DFT code gives in r²SCAN.", "Counted from the valence band's top, as the known error's measurements of such crystals are too, a shift tells as much of that top as of the atom's charge. Counted from the Fermi level, as most spectra are, the line would lie higher by up to that top's real distance from the conduction band. The top is r²SCAN's, whose error differs between kinds of state, so a small shift between two crystals with unlike tops may be the functional's.", "If the valence band's top is mainly of the p states of Te, spin–orbit coupling would raise it, and the shift with it, by tenths of an eV.", "A positive shift is a higher binding energy than the reference's. The initial-state part is from the level's depth in the ground state, and the screening part is positive where the hole is screened less well than in the reference. Satellites, vibrations and surfaces are left out.", "The level's depth is from the crystal's own cell, and the screening part from two runs of the supercell with the same settings, with the hole and without. There the hole's atom is a species of its own, and the others may have softer PAW files.", "The reference was calculated at its measured structure.", "The remaining notes are on the crystal's structure and ground state.", "Without spin–orbit coupling, a narrow gap in r²SCAN+rVV10 of a compound of Sb, Te, Hg or Tl can be too wide as well as too narrow.", "With spin–orbit coupling a gap in r²SCAN+rVV10 is usually too narrow, so it needn't be nearer the real one than the gap without."], "values": {"binding_energy_from_the_valence_band_top_eV": 53.19, "binding_energy_shift_eV": 0.09, "initial_state_part_eV": -0.5, "screening_part_eV": 0.59, "counted_from": "the valence band's top", "reference_counted_from": "the Fermi level"}, "structure": {"cell": {"a": 6.206}, "sites": [["Cd", "4e", 0.2589, 0.2589, 0.2589], ["Te", "1a", 0, 0, 0], ["Se", "3c", 0, 0.5, 0.5]], "relaxed_in": "r²SCAN+rVV10", "starting_structure": "an ordered model of a disordered alloy, made by putting other elements into a structure from the Materials Project or the Crystallography Open Database and relaxing it with the learned potential PET-OMat"}, "ground_state": {"method": "r²SCAN+rVV10", "program": "our DFT code", "energy_above_hull_meV_per_atom": 11, "magnetic_order": "none"}, "run_times": {"this_property": ["Our DFT code, r²SCAN DFPT permittivity and Born charges with their ground state (8 atoms, 128 k-points, 432-point k-mesh for the density and further k-points of its own for the field's response): 28 s on 16 vCPUs (AMD EPYC).", "pydefect, image-charge correction: 2 s on 4 vCPUs (Intel Xeon).", "Its runs, timed or not, include those on its reference."]}}